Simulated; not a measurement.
{"formula": "HfAu", "space_group": "P4/nmm", "property": "relaxed structure and ground state", "method": {"name": "vdW-DF-cx", "program": "VASP 6.6.1", "in_general": "The crystal is relaxed with density functional theory in VASP, a plane-wave PAW code, using vdW-DF-cx, a nonlocal van der Waals functional, with spin. DFT starts from a learned potential's guess (PET-MAD or PET-OMat) where that lies near the starting structure, and from the starting structure too where the guess goes far. A few collinear magnetic orders are tried wherever a moment survives, and the relaxation keeps the starting symmetry unless such an order lowers it. All this is at 0 K, for perfectly ordered crystals, without zero-point energy, spin–orbit coupling or a Hubbard U. VASP gives the energies, forces and stresses, and our own optimiser moves the atoms and the cell, with the stress corrected for the finite cutoff."}, "values": {"volume_Å3_per_atom": 18.86, "density_g_per_cm3": 16.53, "formation_energy_eV_per_atom": -0.579, "band_gap_eV": 0.0, "magnetic_order": "none"}, "structure": {"origin_choice": 2, "cell": {"a": 3.465, "c": 6.283}, "sites": [["Hf", "2c", 0.25, 0.25, 0.1476], ["Au", "2c", 0.25, 0.25, 0.6279]], "relaxed_in": "vdW-DF-cx", "starting_structure": "a calculated one from the Materials Project", "before_relaxation": {"space_group": "P4/nmm", "origin_choice": 2, "cell": {"a": 3.484, "c": 6.321}, "sites": [["Hf", "2c", 0.25, 0.25, 0.1484], ["Au", "2c", 0.25, 0.25, 0.6286]]}}, "notes_on_the_results": {"notes": ["Relaxed HfAu: space group P4/nmm, 4 atoms in the primitive cell, 18.86 Å³ per atom, 16.53 g/cm³", "Neighbours: Hf has 6 Au (4 at 2.83, 1 at 3.02 and 1 at 3.27 Å) and 8 Hf (4 at 3.07 and 4 at 3.47 Å). Au has 6 Hf (4 at 2.83, 1 at 3.02 and 1 at 3.27 Å) and 4 Au at 2.93 Å.", "Formation energy: −0.579 eV per atom, from hcp Hf (space group P6_3/mmc) and fcc Au (space group Fm-3m).", "Magnetism: no moments. No lower state came from starting with parallel spins.", "Band gap (vdW-DF-cx): none, so it is a metal. The density of states at the Fermi level, averaged over about 0.1 eV, is 0.50 per eV per atom."]}, "run_times": {"this_calculation": ["VASP, vdW-DF-cx single point, 3 runs (4 atoms, light settings): from 21 s (294 k-points) to 40 s (294 k-points, spin-polarised) on 16 vCPUs (AMD EPYC), summing to 83 s.", "The learned potential PET-OMat, finite-difference Hessian to precondition DFT's relaxation, 2 runs (4 atoms): 7 s each on 4 vCPUs (Intel Xeon).", "VASP, vdW-DF-cx relaxation, 2 runs (4 atoms): 77 s (294 k-points, 4 steps) and 2.9 min (1,440 k-points, 3 steps) on 16 vCPUs (AMD EPYC).", "VASP, vdW-DF-cx single point with band energies (4 atoms, 576 k-points, bands at 160 k-points): 60 s on 16 vCPUs (AMD EPYC).", "Together these used 1.8 vCPU-hours."]}}